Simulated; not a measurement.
{"formula": "ZrNbFe2", "space_group": "Fm-3m", "property": "orbital make-up of the electronic states", "method": {"name": "r²SCAN, with Löwdin's projections of the states", "program": "our DFT code", "known_error": "In our tests on 61 crystals, our DFT code and VASP agreed within 0.05 eV on a centre and 1 point on a share nine times in ten, but another choice of orbitals often changes a share by 10 to 60% of itself, and typically moves a centre by 0.1 eV, or by 0.3 for an early metal's d and 0.7 for a metal's p."}, "notes": ["Our DFT code projects the states on free atoms' orbitals, made orthogonal by Löwdin's method, and our own script averages over energy, so counts and shares are approximate.", "A shell's centre is the mean energy of the middle 80% of its filled states, over all its element's atoms, and its marks are the means around their 10% and 90% points. Its count includes its share of the bonds, so a formally empty shell has one too.", "Energies are from the Fermi level, and states are counted down to −12 eV, or −17 for Zr 4d and Nb 4d. A shell may have gaps between its marks, so its centre is a mean and needn't be a level. Weight in a distant band can pull a mark far out, and the centre too.", "Densities of states are of both spins, and are converged to about 5%, except beside narrow peaks and in dips. Those at the Fermi level are averaged over about 0.1 eV, so beside a steep edge they take in its tail.", "The rest of the states lies in shells that aren't named, such as most elements' outer s, or in no orbital, as between the atoms. Most metals' empty p shells aren't projected on, so their neighbours' counts and shares take in part of that weight.", "The remaining notes are on the crystal's structure and ground state.", "r²SCAN puts the magnetic metals Cr, Fe and Co too low in energy beside many of their compounds, so one that has been made can seem unstable, most of all where that element is among its competing phases.", "r²SCAN can give a metal moments that are too large, or that the real one lacks, and can choose the wrong order."], "caution": "The crystal's structure or ground state is in some doubt; see the notes after the results.", "structure": {"cell": {"a": 6.26}, "sites": [["Zr", "4a", 0, 0, 0], ["Nb", "4b", 0.5, 0.5, 0.5], ["Fe", "8c", 0.25, 0.25, 0.25]], "relaxed_in": "r²SCAN", "starting_structure": "a calculated one from the Alexandria database"}, "values": {"filled_shells": {"Zr 4d": {"electrons_per_atom": 3.2, "centre_eV": -2.48, "lower_mark_eV": -4.2, "upper_mark_eV": -0.8}, "Nb 4d": {"electrons_per_atom": 4.4, "centre_eV": -2.4, "lower_mark_eV": -4.1, "upper_mark_eV": -0.8}, "Fe 3d": {"electrons_per_atom": 6.9, "centre_eV": -2.01, "lower_mark_eV": -3.5, "upper_mark_eV": -0.7}}, "states_at_the_fermi_level_per_eV_per_atom": 0.72, "mean_states_per_eV_per_atom_in_ranges_from_the_fermi_level": {"−1.5 to 0 eV": 1.18, "−0.3 to 0 eV": 0.6, "0 to 0.3 eV": 0.89, "0 to 1.5 eV": 0.83}, "shares_at_the_fermi_level_percent": {"Fe 3d": 39, "Nb 4d": 26, "Zr 4d": 20, "the rest": 15}, "states_at_the_fermi_level_per_eV_per_atom_of_its_element": {"Zr 4d": 0.59, "Nb 4d": 0.74, "Fe 3d": 0.57}}, "ground_state": {"method": "r²SCAN", "program": "our DFT code", "energy_above_hull_meV_per_atom": 176, "magnetic_order": "antiferromagnetic"}, "notes_on_the_results": {"notes": ["Within 1.5 eV of the Fermi level the density of states, per eV and atom and averaged over about 0.1 eV, is highest (2.52) at the lower end of that range. Within 1.5 eV of the Fermi level it is lowest (0.54) at −0.25 eV.", "The remaining notes are on the crystal's structure and ground state.", "In its magnetic order, a distortion strains the crystal by up to 1.6%, which is averaged out in the structure that is given."]}, "run_times": {"this_property": ["Our DFT code, r²SCAN single point with density of states (8 atoms, 384 k-points, 2,475-point k-mesh for the density of states, spin-polarised): 22 s on 16 vCPUs (AMD EPYC)."]}}